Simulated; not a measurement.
{"material": "amorphous SiO₂/largely crystalline HfO₂ with an oxide layer of 50% Nb and 50% Y", "family": "dipole layers between amorphous silica and largely crystalline hafnia", "design": {"dopant": "Nb", "codopant": "Y", "share": 50}, "added_cations_1e14_per_cm2": {"Nb": 3.63, "Y": 3.63}, "method": "Learned potentials made this structure. NEP89 quenched the two films, and PET-MAD relaxed them, and then, with every mass set to 25 u, melted the middle of the stack at 5000 K, held it at 3200 K for 4.5 ps, cooled it to 1400 K in 9 ps and then to 100 K, and relaxed it. r²SCAN at 500 eV (PAW, Γ point, dipole correction) then relaxed it for up to 12 steps, towards 0.12 eV/Å. Atoms tagged 0 stayed where the potentials put them, and those tagged 2 moved as one body. The undoped stacks' and crystalline oxides' values were calculated beforehand in the DFT code, with the same PAW files. A threshold shift is the vacuum step of a blank, which is the same stack with a layer of HfO₂, less this stack's.", "check_against_measurements": "This method missed its check: for six elements, differences between mean shifts were 0.32 V off, where 0.25 was allowed and predicting no change gives 0.44. That supports a large change's direction, and not its size. The other quantities are unchecked. No measured shift was compared for Nb. Measured with Y alone, in other stacks: −0.14 V for 0.1 nm of its oxide, and −0.22 V for 0.7 nm (Zheng et al., IEEE Transactions on Electron Devices, 2022).", "limits": "There is no silicon channel, gate metal or fixed charge, and the layer was put at the interface by hand. The potentials have no explicit long-range electrostatics. PET-MAD's energies favour large dipoles more than r²SCAN's do, so it probably exaggerates differences between layers. The slab's free faces can set its gap. The melt's height is fixed by an assumed volume for each oxide, which the added thickness mostly repeats.", "note": "This is one small glass. Its step scatters from glass to glass by 0.6 to 1.2 V, depending on the layer, so only the mean of many is a prediction. A state's shares are as the DFT code divides it among the atoms, and another division would give other shares.", "zero_of_the_shifts": "The blank only adds HfO₂ to HfO₂, which should shift nothing, yet its vacuum step lies 0.26 ± 0.05 V from that of the stack with no layer, for an unknown cause. So the zero of these shifts is unsure by about that much, and those from the blank were mostly more negative than the measured ones. This layer's mean shift is negative from the blank and positive from the stack with no layer, so the calculation doesn't show which way it moves a threshold.", "threshold_shift_of_all_cells_V": {"mean": -0.158, "standard_error": 0.061, "cells": 126, "mean_from_the_stack_with_no_layer": 0.104}, "r2SCAN": {"vacuum_step_hafnia_less_silica_eV": -1.095, "slab_gap_eV": 3.208, "highest_filled_state_shares": {"Si": 0.0, "O": 0.95, "Hf": 0.05, "Nb": 0.0, "Y": 0.0}, "lowest_empty_state_shares": {"Si": 0.01, "O": 0.29, "Hf": 0.03, "Nb": 0.66, "Y": 0.01}, "threshold_shift_V": -0.297, "largest_force_left_eV_per_angstrom": 0.499, "dopants": {"Nb": {"effective_coordination_number": 4.32, "oxygen_bond_angstrom": 1.916, "share_of_its_oxygens_on_Si": 0.25, "share_of_its_oxygens_on_Hf": 0.65}, "Y": {"effective_coordination_number": 4.84, "oxygen_bond_angstrom": 2.222, "share_of_its_oxygens_on_Si": 0.56, "share_of_its_oxygens_on_Hf": 0.33}}, "Si_O_Si_bridges": 42, "oxygens_on_one_Si": 12, "O_O_bonds": 0}, "structure_from_the_learned_potentials": {"cell_angstrom": [10.5, 10.5, 29.0], "elements": "Si O O O O O O O O O Si Si O Si O O O O O Si O O Si Si Si O O Si O O O O O Si Si Si Si O O O Si O Si O O Si O Si O O O O O O O Si Si O O Si O Si Si O O Si O O O O O Si Hf Hf O Hf Hf O O O Hf O Hf O O O O O O O O O O O Hf Hf O O O O O O O O O O O Hf O O O Hf O Hf Hf O Hf O O Hf O Hf Hf O O Hf O O Hf O O Hf Hf O Hf O O O Hf O Hf O O Hf Nb Nb Y O O O Nb O Y O O O O O O O O Y O Y Nb O O O", "tags": "010010000000111110100001100110100011110101010110101010110010011000011110111212122212222222211122112221121221121212111212122211122111212111121221111111111111111111111111", "positions_angstrom": [[1.001, 0.464, 6.031], [0.486, 9.154, 9.957], [0.733, 9.462, 5.404], [10.414, 1.648, 5.689], [5.279, 8.288, 11.959], [9.079, 9.995, 8.368], [3.467, 5.588, 7.243], [7.79, 6.24, 5.043], [2.524, 7.428, 5.418], [0.857, 7.606, 7.356], [3.625, 1.691, 6.494], [9.263, 5.832, 5.626], [10.285, 1.937, 12.278], [3.095, 0.279, 11.365], [6.596, 1.073, 11.868], [6.789, 3.723, 11.65], [6.87, 6.271, 11.525], [1.061, 4.887, 7.592], [3.814, 0.725, 12.758], [0.24, 6.236, 7.986], [2.949, 3.075, 6.981], [9.174, 3.035, 7.722], [0.988, 7.881, 5.753], [7.719, 4.986, 11.126], [3.159, 4.757, 11.042], [4.939, 6.402, 5.095], [7.831, 2.153, 5.665], [0.579, 2.062, 10.915], [0.092, 6.157, 9.577], [4.55, 7.909, 7.175], [5.235, 2.164, 9.827], [6.599, 3.22, 7.722], [0.977, 0.293, 7.637], [2.572, 4.368, 7.855], [6.483, 2.305, 10.862], [0.041, 10.312, 8.888], [0.219, 5.006, 10.7], [7.716, 9.416, 10.309], [10.41, 6.859, 5.033], [3.71, 3.667, 12.069], [3.802, 6.824, 6.21], [7.837, 2.252, 9.898], [9.294, 2.764, 6.099], [7.922, 4.783, 9.511], [5.089, 1.95, 5.827], [5.453, 7.008, 11.055], [2.931, 4.301, 9.456], [7.906, 3.385, 8.7], [0.334, 3.493, 10.155], [3.947, 0.714, 7.728], [2.103, 1.485, 10.875], [9.305, 6.053, 7.25], [10.265, 1.052, 9.905], [6.349, 5.993, 7.205], [1.6, 5.176, 11.562], [7.431, 1.368, 14.971], [7.565, 9.588, 8.699], [6.233, 4.165, 5.268], [9.827, 8.879, 15.728], [6.339, 5.727, 5.598], [6.504, 0.295, 8.473], [4.983, 0.731, 9.01], [0.782, 8.853, 11.554], [2.498, 0.951, 5.583], [7.126, 8.416, 7.68], [6.422, 2.822, 6.136], [9.533, 4.225, 5.373], [9.326, 5.119, 11.66], [5.638, 7.254, 9.47], [4.142, 6.034, 11.13], [4.164, 10.406, 10.169], [5.906, 7.376, 7.91], [2.222, 3.034, 19.739], [7.328, 0.042, 18.167], [8.964, 0.96, 18.638], [8.794, 7.124, 23.538], [5.249, 9.032, 19.84], [1.79, 8.379, 21.954], [3.452, 9.764, 20.344], [1.793, 0.404, 22.149], [3.542, 9.791, 22.438], [5.292, 8.379, 21.956], [5.223, 5.8, 19.809], [0.046, 5.975, 23.962], [3.542, 3.168, 23.909], [8.793, 5.652, 22.152], [0.043, 8.414, 23.911], [5.291, 3.128, 21.952], [7.039, 3.167, 23.908], [7.042, 8.417, 23.913], [3.544, 0.728, 23.962], [10.357, 9.732, 12.652], [5.175, 5.573, 17.85], [8.55, 8.767, 17.986], [3.543, 4.539, 22.438], [0.043, 9.789, 22.44], [3.441, 6.793, 16.419], [5.751, 0.769, 19.188], [0.043, 3.166, 23.907], [7.042, 0.727, 23.967], [1.793, 3.129, 21.953], [6.769, 3.155, 17.917], [3.609, 4.613, 20.334], [3.543, 5.977, 23.965], [0.277, 4.187, 20.104], [8.792, 8.379, 21.956], [5.295, 0.403, 22.148], [0.162, 0.137, 18.256], [7.966, 2.901, 15.327], [5.292, 5.653, 22.149], [0.279, 4.387, 14.072], [7.042, 9.79, 22.442], [8.472, 0.521, 14.003], [1.794, 7.124, 23.536], [5.268, 2.611, 19.774], [9.053, 6.409, 18.788], [9.022, 7.09, 16.643], [8.792, 0.403, 22.153], [1.677, 9.637, 14.881], [5.293, 1.874, 23.536], [7.245, 9.623, 20.269], [8.792, 1.875, 23.538], [5.292, 7.124, 23.538], [7.041, 5.978, 23.962], [3.579, 1.9, 20.473], [2.032, 8.406, 19.784], [1.182, 6.616, 19.535], [0.043, 0.727, 23.963], [1.794, 1.876, 23.536], [5.392, 4.124, 15.641], [0.086, 9.378, 20.03], [3.661, 4.472, 16.839], [7.041, 4.54, 22.437], [1.243, 1.589, 18.767], [0.044, 4.54, 22.437], [7.335, 0.501, 16.313], [3.918, 7.449, 19.574], [2.733, 3.391, 15.41], [8.505, 8.016, 19.903], [1.795, 5.654, 22.146], [1.824, 7.933, 16.091], [3.539, 8.418, 23.908], [8.792, 3.128, 21.954], [5.407, 7.453, 16.558], [0.097, 6.131, 13.526], [0.184, 5.35, 18.658], [5.506, 9.882, 13.271], [9.289, 4.673, 16.95], [5.931, 1.423, 14.388], [0.354, 7.37, 11.965], [10.425, 10.221, 14.66], [0.482, 6.719, 16.944], [4.216, 2.736, 13.878], [6.655, 7.237, 19.958], [1.504, 6.897, 14.4], [6.507, 4.33, 20.254], [1.68, 9.096, 17.857], [0.073, 1.081, 16.008], [7.149, 6.311, 16.429], [5.444, 8.543, 15.01], [9.212, 6.649, 14.604], [0.435, 3.343, 15.891], [2.295, 9.398, 11.731], [8.687, 0.421, 11.6], [7.161, 4.177, 16.548], [5.74, 8.898, 17.885], [3.93, 3.133, 18.263], [1.597, 4.312, 17.723]]}, "structure_after_r2SCAN": {"cell_angstrom": [10.5, 10.5, 29.0], "elements": "Si O O O O O O O O O Si Si O Si O O O O O Si O O Si Si Si O O Si O O O O O Si Si Si Si O O O Si O Si O O Si O Si O O O O O O O Si Si O O Si O Si Si O O Si O O O O O Si Hf Hf O Hf Hf O O O Hf O Hf O O O O O O O O O O O Hf Hf O O O O O O O O O O O Hf O O O Hf O Hf Hf O Hf O O Hf O Hf Hf O O Hf O O Hf O O Hf Hf O Hf O O O Hf O Hf O O Hf Nb Nb Y O O O Nb O Y O O O O O O O O Y O Y Nb O O O", "tags": "010010000000111110100001100110100011110101010110101010110010011000011110111212122212222222211122112221121221121212111212122211122111212111121221111111111111111111111111", "positions_angstrom": [[1.001, 0.464, 6.031], [0.546, 9.043, 9.773], [0.733, 9.462, 5.404], [10.414, 1.648, 5.689], [5.265, 8.331, 11.938], [9.079, 9.995, 8.368], [3.467, 5.588, 7.243], [7.79, 6.24, 5.043], [2.524, 7.428, 5.418], [0.857, 7.606, 7.356], [3.625, 1.691, 6.494], [9.263, 5.832, 5.626], [10.9, 1.664, 12.53], [3.13, 0.302, 11.267], [6.511, 1.017, 11.69], [6.764, 3.701, 11.625], [6.785, 6.246, 11.529], [1.061, 4.887, 7.592], [3.773, 0.812, 12.666], [0.24, 6.236, 7.986], [2.949, 3.075, 6.981], [9.174, 3.035, 7.722], [0.988, 7.881, 5.753], [7.676, 4.994, 11.124], [3.124, 4.811, 11.002], [4.939, 6.402, 5.095], [7.831, 2.153, 5.665], [0.755, 1.957, 10.999], [0.055, 6.055, 9.566], [4.55, 7.909, 7.175], [5.203, 2.204, 9.741], [6.599, 3.22, 7.722], [0.977, 0.293, 7.637], [2.572, 4.368, 7.855], [6.427, 2.324, 10.799], [0.059, 10.291, 8.871], [0.157, 4.945, 10.73], [7.672, 9.312, 10.281], [10.41, 6.859, 5.033], [3.737, 3.701, 11.951], [3.802, 6.824, 6.21], [7.834, 2.241, 9.885], [9.294, 2.764, 6.099], [7.887, 4.777, 9.511], [5.089, 1.95, 5.827], [5.405, 7.041, 11.049], [2.884, 4.315, 9.447], [7.906, 3.385, 8.7], [0.237, 3.369, 10.364], [3.947, 0.714, 7.728], [2.255, 1.511, 10.607], [9.305, 6.053, 7.25], [10.342, 0.97, 10.011], [6.349, 5.993, 7.205], [1.562, 5.137, 11.555], [7.501, 1.815, 14.628], [7.565, 9.588, 8.699], [6.233, 4.165, 5.268], [9.53, 9.43, 15.01], [6.339, 5.727, 5.598], [6.504, 0.295, 8.473], [4.992, 0.732, 8.987], [0.77, 8.85, 11.392], [2.498, 0.951, 5.583], [7.126, 8.416, 7.68], [6.422, 2.822, 6.136], [9.533, 4.225, 5.373], [9.267, 5.121, 11.652], [5.624, 7.24, 9.462], [4.042, 6.131, 11.108], [4.248, 10.37, 10.152], [5.906, 7.376, 7.91], [2.352, 3.588, 19.337], [7.566, 0.7, 17.875], [9.201, 1.626, 18.335], [8.992, 7.646, 23.125], [5.475, 9.567, 19.424], [1.988, 8.901, 21.54], [3.649, 10.207, 19.947], [1.992, 0.926, 21.735], [3.741, 10.313, 22.024], [5.491, 8.901, 21.542], [5.492, 6.313, 19.467], [0.244, 6.497, 23.548], [3.741, 3.69, 23.495], [8.991, 6.174, 21.739], [0.241, 8.936, 23.497], [5.49, 3.65, 21.539], [7.237, 3.689, 23.494], [7.241, 8.939, 23.5], [3.742, 1.25, 23.549], [10.197, 9.685, 12.321], [5.508, 5.859, 17.498], [8.986, 9.522, 17.651], [3.742, 5.061, 22.024], [0.241, 10.311, 22.027], [3.564, 7.12, 16.322], [5.875, 1.232, 18.865], [0.242, 3.688, 23.493], [7.24, 1.249, 23.553], [1.992, 3.651, 21.539], [6.85, 3.46, 17.554], [3.819, 5.146, 19.921], [3.742, 6.499, 23.551], [0.416, 4.724, 19.75], [8.99, 8.901, 21.542], [5.493, 0.925, 21.735], [0.317, 0.657, 17.907], [7.888, 3.403, 14.961], [5.49, 6.175, 21.736], [0.342, 4.47, 14.023], [7.241, 10.312, 22.029], [8.533, 1.066, 13.602], [1.993, 7.646, 23.122], [5.387, 3.088, 19.412], [9.053, 6.988, 18.266], [9.094, 7.816, 16.205], [8.99, 0.925, 21.74], [1.663, 9.851, 14.497], [5.492, 2.396, 23.122], [7.489, 10.154, 19.865], [8.991, 2.397, 23.124], [5.491, 7.646, 23.125], [7.24, 6.5, 23.549], [3.683, 2.411, 20.092], [2.188, 8.857, 19.368], [1.007, 7.28, 19.244], [0.242, 1.249, 23.549], [1.992, 2.398, 23.122], [5.438, 4.505, 15.31], [0.326, 9.994, 19.705], [3.749, 4.952, 16.537], [7.24, 5.062, 22.024], [1.399, 2.269, 18.12], [0.242, 5.062, 22.023], [7.591, 0.998, 15.99], [4.183, 7.96, 18.938], [2.815, 3.702, 15.29], [8.796, 8.593, 19.485], [1.994, 6.176, 21.732], [2.017, 8.283, 15.789], [3.737, 8.94, 23.494], [8.99, 3.65, 21.54], [5.531, 7.851, 16.477], [0.341, 6.213, 13.449], [0.154, 5.828, 18.265], [5.47, 10.029, 13.148], [9.508, 4.838, 16.911], [5.962, 1.686, 14.162], [0.507, 7.348, 11.833], [10.546, 10.716, 14.165], [0.486, 7.31, 16.582], [4.194, 2.887, 13.802], [6.884, 7.774, 19.573], [1.8, 6.939, 14.272], [6.728, 4.825, 19.851], [1.824, 9.562, 17.46], [0.224, 1.335, 15.743], [7.297, 6.823, 16.056], [5.217, 8.849, 14.898], [9.424, 6.88, 14.368], [0.646, 3.536, 15.927], [2.244, 9.486, 11.62], [8.584, 0.376, 11.39], [7.14, 4.622, 16.254], [6.136, 9.434, 17.519], [4.049, 3.602, 17.925], [1.785, 4.983, 17.482]]}, "run_times": ["melt and quench of 2 cells with the learned potential PET-MAD, 64 runs (168 atoms): 2,430 to 6,181 s each on 4 vCPUs (AMD EPYC, Intel Xeon).", "r²SCAN relaxation, 128 runs (168 atoms): 105 to 1,023 s each on 16 vCPUs (AMD EPYC, Intel Xeon).", "HSE06 single point, 4 runs (168 atoms): 433 to 1,474 s each on 16 vCPUs (AMD EPYC, Intel Xeon)."]}